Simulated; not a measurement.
{"formula": "Nd3Ga", "space_group": "Pm-3m", "property": "phonon-limited electrical resistivity", "method": {"name": "Harmonic phonons and their coupling to the electrons by linear response in r²SCAN, without spin–orbit coupling, and then the Boltzmann equation, whose result our own script scales to the converged plasma energy", "program": "our DFT code", "known_error": "In our tests it gave 0.35 to 1.6 times the measured resistivities of 37 compounds, and typically 0.85 times, but no crystal in those tests has 4f moments."}, "notes": ["The mesh of phonons stands for a supercell 21 Å wide. The electrons' smearing of 0.4 eV, with which the phonons were calculated, can hide a weak charge-density wave. For the sums over the Fermi surface, the phonons and their coupling were interpolated onto a much denser mesh.", "In our tests on 20 superconductors, λ in r²SCAN was typically 1.5 times the value inferred from experiment.", "The remaining notes are on the crystal's structure and ground state.", "A real form can lie above another if it is made at high pressure or temperature. DFT can also misrank two forms, as r²SCAN puts rutile above anatase, and hcp Co above bcc.", "Nd is calculated as trivalent, with its 4f electrons held in the core, so their moment and levels are left out. Its PAW file is pslibrary's, regenerated with an added f projector that was set by agreement with VASP."], "caution": "Some of these results are doubtful; see the notes after them.", "structure": {"cell": {"a": 4.849}, "sites": [["Nd", "3c", 0, 0.5, 0.5], ["Ga", "1a", 0, 0, 0]], "relaxed_in": "r²SCAN", "starting_structure": "a calculated one from the Materials Project"}, "values": {"resistivity_300K_microohm_cm": 130, "resistivity_rise_300K_percent_per_K": 0.34, "resistivity_77K_microohm_cm": 30, "resistivity_of_8nm_wire_along_best_of_three_axes_300K_microohm_cm": 140, "current_weighted_mean_free_path_300K_nm": 1.1, "drude_lifetime_300K_fs": 2.2, "electronic_thermal_conductivity_by_wiedemann_franz_300K_W_per_m_K": 5.6, "plasma_energy_eV": 4.1, "root_mean_square_fermi_speed_1e6_m_per_s": 0.37, "states_of_both_spins_at_fermi_level_per_eV_per_atom": 1.36, "electron_phonon_coupling_lambda": 1.97, "transport_electron_phonon_coupling": 1.91, "phonon_energy_below_which_half_of_the_transport_coupling_lies_meV": 6.7, "phonon_energy_below_which_half_of_the_resistivity_at_77K_lies_meV": 6.4}, "ground_state": {"method": "r²SCAN", "program": "our DFT code", "energy_above_hull_meV_per_atom": 73, "magnetic_order_without_4f_moments": "none"}, "notes_on_the_results": {"notes": ["In μΩ cm, the resistivity is 1207 times the transport coupling, λ_tr, over the square of the plasma energy in eV, times 0.99 for how fully 300 K excites the phonons, and times 0.95 for the rest: the current favours the states that scatter least, and the bands change within kT of the Fermi level. The rise with temperature and the value at 77 K are by Ziman's formula, which at 77 K lay 10 to 80% above the full Boltzmann equation in our tests.", "The mean free path is so short that a real crystal's resistivity would begin to saturate, below the value given. The wire is a square one along an edge of the cubic cell, whose walls scatter every electron diffusely. Wires in other directions may differ: in our two tests on cubic metals, they gave up to 7% more in NiAl, and about twice as much in ReO₃.", "The mean free path isn't scaled to the converged plasma energy, and its convergence with the mesh for the Fermi surface wasn't checked. With an eighth of the points on the mesh for the Fermi surface, the resistivity comes out within 1%, and the wire's differs by under 1%. The full mesh's density of states is within 3% of the converged one. There were 4 runs, in which the phonons' mesh, the k-points and the Fermi surface's mesh stood for supercells of the following widths. At 15, 44 and 97 Å, the softest phonons depended much on their interpolation, and λ was 1.98. At 17, 34 and 118 Å, a calculated phonon was imaginary, at 0.8i meV, and λ was 1.99. At 17, 50 and 118 Å, λ was 1.98. The run at 21, 62 and 110 Å gave this result. Since another run had very soft or imaginary phonons, the crystal may be nearly unstable, and the result is rougher than usual.", "Its λ is over 1.3, and one so large is often overstated. In our test, three compounds with one got about two to four times the λ that measurements give. The resistivity rises with λ. The Fermi level lies on a narrow peak, where the density of states is 25% above its mean over about 0.2 eV either way. The smeared phonons don't feel that peak, and scattering would wash it out, so λ may be too high. The 4f moments of Nd, which would scatter the carriers too, are left out.", "The remaining notes are on the crystal's structure and ground state.", "Another structure of this formula, one from Alexandria in space group I-4, lies 29 meV per atom below the crystal."]}, "run_times": {"this_property": ["Our DFT code, r²SCAN single point (4 atoms, 5×5×5 k-mesh): 4 s on 4 vCPUs (Intel Xeon).", "Our DFT code, r²SCAN relaxation, 2 runs (4 atoms, 4 steps): 8 s (500 k-points) and 14 s (2,048 k-points) on 4 vCPUs (Intel Xeon).", "Our DFT code, r²SCAN DFPT electron–phonon coupling with its ground state, Boltzmann resistivity and Eliashberg equations, 3 runs (4 atoms): from 4.4 min (9×9×9 k-mesh, 3×3×3 q-mesh, 20×20×20 fine k- and q-mesh) to 10 min (256 k-points, 32-point q-mesh, 10,976-point fine k- and q-mesh) on 16 vCPUs (Intel Xeon), summing to 23 min.", "Our DFT code, r²SCAN DFPT electron–phonon coupling with its ground state, Boltzmann resistivity and Eliashberg equations (4 atoms, 1,458 k-points, 54-point q-mesh, 8,192-point fine k- and q-mesh): 5.6 min on 60 vCPUs (Intel Xeon).", "Together these used 12 vCPU-hours."]}}